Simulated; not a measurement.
{"formula": "Li2Mo2O5(SeO3)2", "space_group": "Pmn2_1", "property": "relaxed structure and ground state", "method": {"name": "PBE+D3", "program": "dft", "in_general": "The crystal is relaxed with density functional theory in a plane-wave PAW code, using PBE+D3, with spin. That is PBE, a GGA functional, with the D3(BJ) correction for dispersion forces. DFT starts from a learned potential's guess (PET-MAD or PET-OMat) where that lies near the starting structure, and from the starting structure too where the guess goes far. A few collinear magnetic orders are tried wherever a moment survives, and the relaxation keeps the starting symmetry unless such an order lowers it. All this is at 0 K, for perfectly ordered crystals, without zero-point energy, spin–orbit coupling or a Hubbard U."}, "structure": {"cell": {"a": 8.307, "b": 16.701, "c": 19.273}, "sites": [["Li", "2a", 0, 0.0036, 0], ["Li", "2a", 0, 0.0146, 0.4851], ["Li", "2a", 0, 0.4934, 0.2522], ["Li", "2a", 0, 0.4985, 0.7314], ["Li", "4b", 0.2278, 0.3399, 0.4943], ["Li", "4b", 0.2289, 0.1665, 0.2418], ["Li", "4b", 0.233, 0.6733, 0.4853], ["Li", "4b", 0.2338, 0.8381, 0.2439], ["Mo", "4b", 0.2023, 0.8615, 0.57], ["Mo", "4b", 0.2036, 0.8437, 0.0624], ["Mo", "4b", 0.2041, 0.0013, 0.8456], ["Mo", "4b", 0.2047, 0.6477, 0.8159], ["Mo", "4b", 0.2068, 0.489, 0.0945], ["Mo", "4b", 0.2075, 0.3503, 0.8118], ["Se", "2a", 0, 0.0124, 0.2212], ["Se", "2a", 0, 0.1718, 0.8799], ["Se", "2a", 0, 0.2366, 0.3906], ["Se", "2a", 0, 0.2619, 0.6403], ["Se", "2a", 0, 0.2691, 0.1117], ["Se", "2a", 0, 0.4662, 0.9256], ["Se", "2a", 0, 0.5195, 0.4671], ["Se", "2a", 0, 0.6579, 0.1253], ["Se", "2a", 0, 0.7038, 0.6745], ["Se", "2a", 0, 0.7825, 0.3668], ["Se", "2a", 0, 0.7995, 0.9196], ["Se", "2a", 0, 0.9824, 0.6775], ["O", "2a", 0, 0.0051, 0.7651], ["O", "2a", 0, 0.0071, 0.8969], ["O", "2a", 0, 0.1058, 0.2499], ["O", "2a", 0, 0.1789, 0.6856], ["O", "2a", 0, 0.2687, 0.8483], ["O", "2a", 0, 0.2754, 0.0269], ["O", "2a", 0, 0.3131, 0.4454], ["O", "2a", 0, 0.4013, 0.79], ["O", "2a", 0, 0.4811, 0.0141], ["O", "2a", 0, 0.4916, 0.1433], ["O", "2a", 0, 0.5988, 0.7859], ["O", "2a", 0, 0.6149, 0.4898], ["O", "2a", 0, 0.7256, 0.8575], ["O", "2a", 0, 0.7544, 0.0948], ["O", "2a", 0, 0.7852, 0.6196], ["O", "2a", 0, 0.8041, 0.2833], ["O", "2a", 0, 0.8913, 0.0315], ["O", "2a", 0, 0.9163, 0.5502], ["O", "4b", 0.1557, 0.1978, 0.1323], ["O", "4b", 0.156, 0.2487, 0.5765], ["O", "4b", 0.1567, 0.2574, 0.3301], ["O", "4b", 0.1582, 0.7277, 0.729], ["O", "4b", 0.1574, 0.4742, 0.5166], ["O", "4b", 0.1574, 0.6157, 0.0789], ["O", "4b", 0.1588, 0.9645, 0.2679], ["O", "4b", 0.1618, 0.4013, 0.9167], ["O", "4b", 0.1601, 0.7115, 0.3771], ["O", "4b", 0.1625, 0.1324, 0.835], ["O", "4b", 0.1641, 0.9176, 0.6729], ["O", "4b", 0.1645, 0.77, 0.9696], ["O", "4b", 0.1674, 0.9844, 0.414], ["O", "4b", 0.1668, 0.0908, 0.5229], ["O", "4b", 0.1683, 0.4115, 0.2683], ["O", "4b", 0.1691, 0.0651, 0.0411], ["O", "4b", 0.1675, 0.5717, 0.2913], ["O", "4b", 0.1711, 0.4925, 0.6645], ["O", "4b", 0.2007, 0.8747, 0.1478], ["O", "4b", 0.2028, 0.7912, 0.5043], ["O", "4b", 0.216, 0.8999, 0.8294], ["O", "4b", 0.2211, 0.6104, 0.8992], ["O", "4b", 0.2356, 0.2866, 0.7419], ["O", "4b", 0.2378, 0.3877, 0.0795]], "relaxed_in": "PBE+D3", "starting_structure": "a measured one from the Crystallography Open Database", "before_relaxation": {"space_group": "Pmn2_1", "cell": {"a": 8.269, "b": 16.655, "c": 19.232}, "sites": [["Li", "2a", 0, 0.0016, 0], ["Li", "2a", 0, 0.0117, 0.4862], ["Li", "2a", 0, 0.4912, 0.2506], ["Li", "2a", 0, 0.4953, 0.7346], ["Li", "4b", 0.216, 0.3392, 0.4954], ["Li", "4b", 0.223, 0.1666, 0.2443], ["Li", "4b", 0.234, 0.6741, 0.4864], ["Li", "4b", 0.235, 0.838, 0.2448], ["Mo", "4b", 0.2011, 0.8625, 0.5733], ["Mo", "4b", 0.2022, 0.8428, 0.0637], ["Mo", "4b", 0.2037, 0.0024, 0.8477], ["Mo", "4b", 0.2042, 0.6478, 0.8172], ["Mo", "4b", 0.2061, 0.4896, 0.0961], ["Mo", "4b", 0.2066, 0.3508, 0.8149], ["Se", "2a", 0, 0.0107, 0.2245], ["Se", "2a", 0, 0.1726, 0.8814], ["Se", "2a", 0, 0.2366, 0.3904], ["Se", "2a", 0, 0.2642, 0.6385], ["Se", "2a", 0, 0.2661, 0.1167], ["Se", "2a", 0, 0.4655, 0.9284], ["Se", "2a", 0, 0.5183, 0.4701], ["Se", "2a", 0, 0.6584, 0.1257], ["Se", "2a", 0, 0.7058, 0.6767], ["Se", "2a", 0, 0.7807, 0.3693], ["Se", "2a", 0, 0.7983, 0.9206], ["Se", "2a", 0, 0.9834, 0.6806], ["O", "2a", 0, 0.0039, 0.7673], ["O", "2a", 0, 0.0078, 0.8986], ["O", "2a", 0, 0.1024, 0.2551], ["O", "2a", 0, 0.1826, 0.6853], ["O", "2a", 0, 0.2693, 0.8493], ["O", "2a", 0, 0.274, 0.0322], ["O", "2a", 0, 0.3126, 0.4442], ["O", "2a", 0, 0.4021, 0.7925], ["O", "2a", 0, 0.4801, 0.0161], ["O", "2a", 0, 0.4916, 0.1455], ["O", "2a", 0, 0.5989, 0.7867], ["O", "2a", 0, 0.613, 0.4939], ["O", "2a", 0, 0.7242, 0.8604], ["O", "2a", 0, 0.7544, 0.0942], ["O", "2a", 0, 0.7878, 0.6239], ["O", "2a", 0, 0.8003, 0.2857], ["O", "2a", 0, 0.8915, 0.0326], ["O", "2a", 0, 0.9177, 0.5523], ["O", "4b", 0.1546, 0.1971, 0.1355], ["O", "4b", 0.1548, 0.2505, 0.578], ["O", "4b", 0.1555, 0.2572, 0.3317], ["O", "4b", 0.1561, 0.7279, 0.7305], ["O", "4b", 0.1567, 0.4736, 0.5182], ["O", "4b", 0.1572, 0.616, 0.0809], ["O", "4b", 0.157, 0.9625, 0.2691], ["O", "4b", 0.159, 0.4019, 0.92], ["O", "4b", 0.1586, 0.7119, 0.3798], ["O", "4b", 0.1604, 0.1331, 0.8372], ["O", "4b", 0.1613, 0.92, 0.6756], ["O", "4b", 0.162, 0.7701, 0.9706], ["O", "4b", 0.1678, 0.9822, 0.4151], ["O", "4b", 0.1704, 0.0925, 0.5247], ["O", "4b", 0.1696, 0.4099, 0.2693], ["O", "4b", 0.1714, 0.065, 0.0435], ["O", "4b", 0.1712, 0.5716, 0.2944], ["O", "4b", 0.172, 0.4907, 0.6656], ["O", "4b", 0.1996, 0.873, 0.1486], ["O", "4b", 0.2009, 0.7931, 0.5076], ["O", "4b", 0.217, 0.902, 0.8334], ["O", "4b", 0.2223, 0.6094, 0.8992], ["O", "4b", 0.2358, 0.2891, 0.7452], ["O", "4b", 0.2369, 0.3889, 0.0828]]}}, "values": {"volume_Å3_per_atom": 13.11, "density_g_per_cm3": 4.02, "formation_energy_eV_per_atom": -1.628, "band_gap_eV": 2.38, "least_direct_gap_eV": 2.4, "magnetic_order": "none"}, "measured": ["The calculation began from the structure of COD 4330274 (Inorganic Chemistry, 2012, doi:10.1021/ic301334c)."], "notes_on_the_results": {"notes": ["Relaxed Li₂Mo₂O₅(SeO₃)₂: space group Pmn2_1, 204 atoms in the primitive cell, 13.11 Å³ per atom, 4.02 g/cm³", "Neighbours: Li1 and Li4 have 4 O at 1.91 to 1.99 Å [LiO₄ tetrahedron, angles 95 to 114°]. Li2 and Li3 have 5 O at 1.98 to 2.10 Å [LiO₅ square pyramid]. Li5, Li6, Li7 and Li8 have 6 O at 1.97 to 2.51 Å. Mo1, Mo3 and Mo6 have 6 O (2 at 1.71 to 1.73, 2 at 1.95 to 1.97 and 2 at 2.22 to 2.32 Å, the nearest two 102 to 104° apart) [MoO₆ octahedron, uneven bonds, angles 71 to 104°]. Mo2, Mo4 and Mo5 have 6 O (2 at 1.71 to 1.74 and 4 at 1.95 to 2.34 Å, the nearest two 103 to 104° apart) [MoO₆ octahedron, uneven bonds, angles 71 to 104°]. Se1, Se2, Se3, Se4, Se5, Se6, Se7, Se8, Se9, Se10, Se11 and Se12 have 3 O at 1.64 to 1.80 Å [SeO₃ trigonal pyramid]. O1, O5, O9, O13, O14 and O15 have 1 Se at 1.72 to 1.73 Å and 2 Mo at 2.29 to 2.34 Å. O2, O8, O10, O11, O17 and O18 have 2 Mo at 1.95 to 1.97 Å and 1 Li at 1.97 to 2.10 Å. O3, O7, O12 and O16 have 1 Se at 1.65 to 1.66 Å and 2 Li at 2.16 to 2.17 Å. O4 and O6 have 1 Se at 1.64 Å and 2 Li at 2.50 to 2.51 Å. O19, O20, O21, O23, O25 and O27 have 1 Se at 1.78 to 1.80 Å, 1 Mo at 1.95 to 1.98 Å (Se–O–Mo 128 to 134°) and 1 Li at 2.25 to 2.36 Å. O22, O24, O26, O28, O29 and O30 have 1 Se at 1.73 to 1.74 Å, 1 Li at 2.02 to 2.13 Å and 1 Mo at 2.18 to 2.23 Å. O31, O32, O33, O34, O35, O36, O37, O38, O39, O40, O41 and O42 have 1 Mo at 1.71 to 1.74 Å and 1 Li at 1.91 to 2.10 Å. The shortest Mo–Mo distance is 3.36 Å, Li–Mo 3.36 Å and Li–Li 3.78 Å.", "Formation energy: −1.628 eV per atom, from bcc Li (space group Im-3m), bcc Mo (space group Im-3m), trigonal Se (space group P3_121) and O₂ molecules.", "Magnetism: no moments survive from a start with parallel spins.", "Band gap (PBE+D3): 2.38 eV, indirect, from Γ to the zone-boundary point k = (0.5, 0.5, 0). The least direct gap is 2.40 eV, at the zone-boundary point k = (0.5, 0.5, 0). Here k is in the reciprocal axes of the conventional cell."]}, "run_times": {"this_calculation": ["The learned potential PET-MAD, first guess at the structure, which DFT may not use (204 atoms): 54 s on 4 vCPUs (Intel Xeon).", "PBE+D3 single point, 2 runs (204 atoms): 99 s (4 k-points, spin-polarised) and 4.6 min (16 k-points) on 16 vCPUs.", "PBE+D3 relaxation (204 atoms, 4 k-points, 9 steps): 6.9 min on 16 vCPUs (Intel Xeon).", "PBE+D3 single point with band energies, 2 runs (204 atoms, 4 k-points): 2.8 min (bands at 15 k-points) and 4.9 min (bands at 21 k-points) on 16 vCPUs (AMD EPYC).", "s-dftd3, D3 dispersion energies at several volumes (204 atoms): 2 s on 4 vCPUs (AMD EPYC).", "Together these used 5.6 vCPU-hours."]}}